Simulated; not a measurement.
{"formula": "CaBi2O4", "space_group": "Imma", "property": "Seebeck coefficient against doping and temperature", "of": {"carriers": "holes"}, "method": {"name": "Boltzmann equation at a constant relaxation time, on r²SCAN's bands with spin–orbit coupling", "program": "The DFT code and BoltzTraP2 26.3.1", "known_error": "In our only tests with gaps over 1 eV in r²SCAN, on three oxides and TiCoSb, whose gaps reach 2.2 eV, it fell short of all 14 measured coefficients, typically by a third."}, "notes": ["BoltzTraP2 interpolated the bands from 156 k-points that symmetry leaves distinct, and misses further points near the edges by about 1 meV.", "Each mass is that of one parabolic band with as many holes and the same conductivity or Seebeck coefficient.", "The values without an axis are for grains of all orientations side by side.", "While one sign of carrier conducts, the coefficient depends on how the relaxation time changes with energy, and not on its length. The second set of values has scattering in proportion to the density of states, which in doped crystals missed measurements by more, nearly always falling short, and sometimes had the wrong sign.", "The highest power factor is sought among the dopings of 10¹⁷ to 10²¹ per cm³ that give the coefficient the carriers' own sign, and leave the Fermi level within 0.5 eV of the gap.", "Doping only moves the Fermi level in the static crystal's bands, which is crude at 10²¹ per cm³. Phonon drag and polarons are left out, and whether the crystal can be so doped or so heated isn't calculated.", "The remaining notes are on the crystal's structure and ground state.", "The gap in r²SCAN is typically 20 to 30% too narrow, by our tests.", "With spin–orbit coupling a gap in r²SCAN is usually too narrow, so it needn't be nearer the real one than the gap without."], "values": {"net_doping_per_cm3": [1e+18, 1e+19, 1e+20, 1e+21], "seebeck_coefficient_microvolt_per_K": {"300 K": [626, 428, 236, 77], "600 K": [708, 510, 313, 126], "900 K": [742, 547, 349, 154]}, "seebeck_coefficient_with_scattering_by_density_of_states_microvolt_per_K": {"300 K": [568, 371, 185, 66], "600 K": [670, 472, 277, 107], "900 K": [711, 518, 321, 133]}, "seebeck_coefficient_by_axis_microvolt_per_K": {"a": {"300 K": [626, 429, 237, 73], "600 K": [701, 502, 305, 112], "900 K": [728, 531, 333, 132]}, "b": {"300 K": [644, 447, 255, 92], "600 K": [732, 534, 336, 148], "900 K": [766, 570, 372, 175]}, "c": {"300 K": [577, 379, 182, -1], "600 K": [639, 441, 243, 67], "900 K": [686, 505, 309, 150]}}, "conductivity_over_relaxation_time_1e18_per_ohm_m_s": {"300 K": [0.016, 0.16, 1.5, 13], "600 K": [0.014, 0.14, 1.4, 12], "900 K": [0.012, 0.12, 1.2, 11]}, "conductivity_over_relaxation_time_by_axis_1e18_per_ohm_m_s": {"a": {"300 K": [0.025, 0.25, 2.4, 21], "600 K": [0.021, 0.21, 2.1, 19], "900 K": [0.018, 0.18, 1.8, 16]}, "b": {"300 K": [0.016, 0.16, 1.6, 17], "600 K": [0.017, 0.17, 1.7, 17], "900 K": [0.017, 0.17, 1.7, 17]}, "c": {"300 K": [0.0065, 0.064, 0.57, 1.9], "600 K": [0.0034, 0.034, 0.32, 1.6], "900 K": [0.0023, 0.023, 0.22, 1.5]}}, "undoped_seebeck_coefficient_microvolt_per_K": {"900 K": -118}, "undoped_seebeck_coefficient_with_scattering_by_density_of_states_microvolt_per_K": {"900 K": -324}, "undoped_seebeck_coefficient_by_axis_microvolt_per_K": {"a": {"900 K": 113}, "b": {"900 K": 24}, "c": {"900 K": -749}}, "undoped_conductivity_over_relaxation_time_1e18_per_ohm_m_s": {"900 K": 0.00099}, "undoped_conductivity_over_relaxation_time_by_axis_1e18_per_ohm_m_s": {"a": {"900 K": 0.0011}, "b": {"900 K": 0.0012}, "c": {"900 K": 0.00067}}, "undoped_carriers_of_each_sign_per_cm3": {"900 K": 3.4e+16}, "fermi_level_below_the_valence_band_top_eV": {"300 K": [-0.12, -0.06, 0.0, 0.11], "600 K": [-0.31, -0.19, -0.06, 0.1], "900 K": [-0.51, -0.33, -0.14, 0.07]}, "conductivity_mass_in_electron_masses": {"300 K": [1.8, 1.8, 1.8, 2.1], "600 K": [2.0, 2.0, 2.1, 2.3], "900 K": [2.3, 2.3, 2.3, 2.5]}, "seebeck_mass_in_electron_masses": {"300 K": [2.8, 2.8, 2.8, 2.7], "600 K": [2.6, 2.6, 2.6, 2.4], "900 K": [2.3, 2.3, 2.3, 2.1]}, "highest_power_factor_over_relaxation_time_1e10_W_per_m_K2_s": {"300 K": 10, "600 K": 21, "900 K": 28}, "doping_at_that_power_factor_per_cm3": {"300 K": 3e+20, "600 K": 6e+20, "900 K": 7e+20}, "seebeck_coefficient_at_that_power_factor_microvolt_per_K": {"300 K": 147, "600 K": 168, "900 K": 180}, "gap_of_these_bands_eV": 1.49}, "structure": {"cell": {"a": 6.867, "b": 7.062, "c": 9.791}, "sites": [["Ca", "4a", 0, 0, 0], ["Bi", "4c", 0.25, 0.25, 0.25], ["Bi", "4e", 0, 0.25, 0.6255], ["O", "8h", 0, 0.0168, 0.241], ["O", "8i", 0.2365, 0.25, 0.0076]], "relaxed_in": "r²SCAN", "starting_structure": "a calculated one from the Alexandria database"}, "ground_state": {"method": "r²SCAN", "program": "dft", "energy_above_hull_meV_per_atom": 119, "magnetic_order": "none"}, "notes_on_the_results": {"notes": ["The bands have a gap of 1.49 eV, against a gap of 1.95 eV without spin–orbit coupling.", "Within 0.3 eV of their top, the valence bands have maxima at a point near k = (0.47, 0, 0) (2 valleys). Here k is in the reciprocal axes of the conventional cell. Valleys with a barrier of under 15 meV between them count as one.", "The undoped values hang on the gap, and the coefficient above all on the assumption that electrons and holes have the same relaxation time. At 900 K they hold only for a perfect crystal, since a real one's defects can outnumber so few carriers. At 300 and 600 K the gap is too wide for the sums to give them.", "The remaining notes are on the crystal's structure and ground state.", "The crystal lies 119 meV per atom above another structure of this formula, one from the Materials Project in space group C2/c."]}, "run_times": {"this_property": ["r²SCAN+SOC single point with band energies, 3 runs (14 atoms, 48 k-points): from 13 s (bands at 9 k-points) to 97 s (bands at 149 k-points) on 16 vCPUs (Intel Xeon), summing to 2.2 min.", "BoltzTraP2, band interpolation and Boltzmann transport (14 atoms, 7 bands, 156 irreducible k-points): 4 s on 4 vCPUs (AMD EPYC).", "BoltzTraP2, band interpolation and search for valleys (14 atoms, 7 bands, 156 irreducible k-points): 2 s on 4 vCPUs (AMD EPYC).", "Together these used 36 vCPU-minutes."]}}